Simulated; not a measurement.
{"formula": "Ba2TeF2", "space_group": "I4/mmm", "property": "infrared spectrum", "method": {"name": "r²SCAN+rVV10, from the harmonic vibrations at Γ and the Born charges, with the response to a field in r²SCAN", "program": "dft", "known_error": "In our tests of r²SCAN on 200 measured infrared and Raman lines of 41 crystals, half of the frequencies were within 1.6% and nine in ten within 7%, soft ones worst, but no intensity was compared with a measurement."}, "notes": ["By symmetry, the optical modes are A1g + B1g + 2Eg, seen in Raman spectra alone; and 2A2u + 2Eu, seen in infrared spectra alone.", "Only a few kinds of bond are examined in naming a mode's motion, so it may also stretch others.", "The lines are at their harmonic, transverse frequencies. Stability away from Γ wasn't calculated. Intensities are areas, averaged over directions and for a mole of the formula as it's written. A relative one has the largest as 100, and is null where symmetry forbids the line. Brackets give the direction of the field that is absorbed. Only the main shares of the kinetic energy are given.", "The values leave out spin–orbit coupling.", "The remaining notes are on the crystal's structure and ground state.", "The gap in r²SCAN+rVV10 is typically 20 to 30% too narrow, by our tests.", "With spin–orbit coupling a gap in r²SCAN+rVV10 is usually too narrow, so it needn't be nearer the real one than the gap without."], "values": {"infrared_active_lines": 4, "strongest_line_cm-1": 208, "its_intensity_km_per_mol": 581, "total_intensity_km_per_mol": 1249, "highest_polar_longitudinal_frequency_cm-1": 337, "lines": [{"frequency_cm-1": 83, "symmetry": "Eg", "relative_intensity": null, "raman_active": true, "kinetic_energy": "Ba 98%"}, {"frequency_cm-1": 83, "symmetry": "Eu (⊥ c)", "relative_intensity": 24, "raman_active": false, "kinetic_energy": "Te 71%, Ba 26%"}, {"frequency_cm-1": 86, "symmetry": "A2u (∥ c)", "relative_intensity": 16, "raman_active": false, "kinetic_energy": "Te 68%, Ba 32%"}, {"frequency_cm-1": 140, "symmetry": "A1g", "relative_intensity": null, "raman_active": true, "kinetic_energy": "Ba 100%"}, {"frequency_cm-1": 208, "symmetry": "Eu (⊥ c)", "relative_intensity": 100, "raman_active": false, "kinetic_energy": "F 88%", "motion": "stretches Ba–F"}, {"frequency_cm-1": 209, "symmetry": "B1g", "relative_intensity": null, "raman_active": true, "kinetic_energy": "F 100%", "motion": "stretches Ba–F"}, {"frequency_cm-1": 250, "symmetry": "Eg", "relative_intensity": null, "raman_active": true, "kinetic_energy": "F 98%", "motion": "stretches Ba–F"}, {"frequency_cm-1": 251, "symmetry": "A2u (∥ c)", "relative_intensity": 75, "raman_active": false, "kinetic_energy": "F 91%", "motion": "stretches Ba–F"}]}, "structure": {"cell": {"a": 4.364, "c": 13.847}, "sites": [["Ba", "4e", 0, 0, 0.3568], ["Te", "2a", 0, 0, 0], ["F", "4d", 0, 0.5, 0.25]], "relaxed_in": "r²SCAN+rVV10", "starting_structure": "a calculated one from the Alexandria database"}, "ground_state": {"method": "r²SCAN+rVV10", "program": "dft", "energy_above_hull_meV_per_atom": 0, "magnetic_order": "none"}, "notes_on_the_results": {"notes": ["The Born charges, as means over directions and each element's atoms, are 2.71 for Ba, −2.20 for Te and −1.61 for F. A line's dipole needn't follow from the mean Born charges, since their principal values run from −2.48 to −1.64 for Te."]}, "run_times": {"this_property": ["r²SCAN+rVV10 finite-difference Γ-point phonons with their ground state (5 atoms, 147 k-points): 15 s on 16 vCPUs (AMD EPYC).", "r²SCAN DFPT permittivity and Born charges with their ground state (5 atoms, 147 k-points, further k-points of its own for the field's response): 33 s on 4 vCPUs (AMD EPYC).", "Together these used 6.2 vCPU-minutes."]}}